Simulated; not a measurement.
{"material": "La₄Rh₃ on SiGe(001)", "family": "metallic compounds on silicon and germanium", "design": {"semiconductor": "SiGe", "face": "(001)", "contact": "La4Rh3"}, "name": "La₄Rh₃ on SiGe(001)", "semiconductor": "SiGe", "semiconductor_face": "(001)", "contact": "La4Rh3", "contact_structure": "relaxed from COD 1541074", "contact_space_group": "I-43d", "spin": "none, so any magnetic order is left out", "terminating_element": null, "segregated_element": null, "method": "Periodic cells of alternating semiconductor and contact, each with two interfaces and its own orientation of the contact, which takes the strain. The learned potential PET-MAD chose each cell's endings and arrangement. Our DFT code then relaxed all but the semiconductor's middle in r²SCAN (PAW, 480 eV). A barrier joins r²SCAN's Fermi level to the bulk's HSE06 band edges through the electrostatic potential in that middle, with spin–orbit coupling in the valence edge. It and the interface energy are means of the cell's two interfaces. The interface energy is against the bulk semiconductor and the strained contact, whose strain energy is the learned potential's, at the chemical potentials given, which are in the middle of any range that is left free, and against the pure element for any added atoms. That with no reservoir has each cell at the potentials that favour it least, of those that the two crystals allow. A relaxation has settled once its forces are under 0.12 eV/Å and the next step promises under 0.03 eV, or once they are under 0.35 eV/Å and two steps have gained under 0.03 eV.", "check_against_measurements": {"summary": "This method failed its comparison with measurements on such contacts. Against published barriers of 12 compound contacts on Si and Ge, half of them sputtered nitrides and most with one reading, it was 0.30 eV off (root mean square). The difference between two contacts was 0.36 eV off, which is worse than the 0.26 eV of predicting none, and had the right sign in only 7 of 18 pairs that differ by 0.2 eV or more. Three of the nitrides, including the worst miss, had an amorphous layer at the interface, which the calculation lacks, but it fails without them too. SiGe and interface energies are unchecked. So these values are this method's, and aren't known to be a real contact's.", "properties": {}}, "notes": ["every interface is clean and at 0 K; the search lets the outer 3 to 4 Å of each crystal mix, which for a reactive metal can take up most or all of the contact, as that may be only 11 Å thick", "the search is short and can miss the lowest arrangement, and the barriers have no image lowering or band bending", "the k-mesh is shifted to leave out the zone's centre, so states at a band's very edge aren't sampled; a negative barrier means that the Fermi level lies in the band, and its size is rough", "VASP supplied the band edges' small steps from the k-mesh to the true extrema, and the spin–orbit shift", "SiGe is an ordered crystal, which stands for the alloy with equal parts"], "caution": "Some of these results are doubtful; see the notes after them.", "electron_barrier_eV": 0.33, "hole_barrier_eV": 0.71, "hse06_band_gap_eV": 1.03, "interface_energy_J_per_m2": -0.56, "interface_energy_with_no_reservoir_J_per_m2": -0.38, "values_are": "means over the cells", "cells_without_a_result": 0, "barrier_standard_error_eV": 0.1, "barrier_standard_error_is": "from the 0.14 eV by which such a contact's cells usually scatter", "chemical_potentials_against_the_elements_eV": {"Si": 0.01, "Ge": 0.01, "La": -0.65, "Rh": -0.87}, "cells": [{"contact_face": "(100)", "contact_strains_percent": [-2.5, -2.5], "area_angstrom2": 76.9, "formula": "Ge47La21Rh16Si49", "electron_barrier_eV": 0.37, "hole_barrier_eV": 0.66, "interface_energy_J_per_m2": -0.71, "rough_electron_barriers_at_the_semiconductors_upper_and_lower_faces_from_the_field_in_its_middle_eV": [0.49, 0.26], "k_mesh": [4, 4, 1], "largest_force_eV_per_angstrom": 0.081, "relaxation_settled": true, "thickest_mixed_layer_angstrom": 5.0, "contact_atoms": 37, "contact_atoms_over_3.6_angstrom_from_the_semiconductors": 5, "structure_from_the_learned_potential": {"lattice_angstrom": [[3.921, 7.841, 0.0], [-7.841, 3.921, 0.0], [0.103, 3.564, 37.693]], "species": ["La", "La", "Rh", "Si", "Si", "Rh", "Rh", "La", "Rh", "Si", "La", "Rh", "Si", "Si", "Ge", "La", "Ge", "Ge", "Ge", "La", "Ge", "Ge", "La", "Si", "Si", "Si", "Si", "Si", "Ge", "Ge", "Ge", "Ge", "Ge", "Si", "Si", "Si", "Si", "Si", "Ge", "Ge", "Ge", "Ge", "Ge", "Si", "Si", "Si", "Si", "Si", "Ge", "Ge", "Ge", "Ge", "Ge", "Si", "Si", "Si", "Si", "Si", "Ge", "Ge", "Ge", "Ge", "Ge", "Si", "Si", "Si", "Si", "Si", "Ge", "Ge", "Ge", "Ge", "Ge", "Si", "Si", "Si", "Si", "Si", "Ge", "Ge", "Ge", "Ge", "Ge", "Si", "Si", "Si", "Si", "Si", "Ge", "Ge", "Ge", "Ge", "Ge", "Si", "Ge", "Si", "Si", "Si", "Ge", "Ge", "Ge", "Si", "Ge", "Si", "La", "La", "La", "Rh", "Rh", "La", "Si", "Ge", "Si", "Rh", "Si", "Rh", "La", "La", "Rh", "La", "La", "Rh", "Rh", "La", "La", "Rh", "La", "La", "Rh", "Rh", "La", "La", "Rh"], "cartesian_positions_angstrom": [[-6.405, 5.364, -15.649], [-4.084, 2.605, -15.426], [-3.195, 8.216, -15.214], [-1.104, 7.055, -15.08], [-3.435, 10.472, -14.662], [-2.809, 5.379, -14.517], [-0.62, 3.175, -13.92], [2.076, 4.653, -13.629], [-0.162, 5.964, -13.157], [-4.65, 5.104, -13.043], [2.075, 8.435, -13.029], [-6.466, 3.477, -12.662], [-2.38, 3.98, -12.668], [0.885, 1.92, -12.67], [-4.33, 2.289, -12.45], [-2.332, 7.64, -12.264], [-5.081, 6.825, -11.17], [0.276, 6.665, -10.744], [-3.805, 10.086, -10.638], [-0.191, 3.815, -10.527], [0.084, 0.833, -10.498], [-0.073, 9.044, -10.224], [-3.956, 4.171, -10.098], [-1.856, 6.065, -9.224], [2.058, 5.958, -9.208], [-1.942, 1.824, -9.082], [-6.072, 5.888, -9.066], [-2.066, 9.703, -8.991], [-1.901, 3.98, -7.688], [1.914, 3.982, -7.716], [1.972, 7.778, -7.608], [-5.863, 3.892, -7.588], [-1.989, 7.793, -7.57], [0.004, 7.84, -6.232], [-3.868, 3.933, -6.261], [-3.979, 7.828, -6.259], [0.002, -0.005, -6.232], [0.007, 3.935, -6.254], [-3.921, 1.96, -4.852], [-3.921, 5.881, -4.852], [-3.921, 9.802, -4.852], [0.0, 1.96, -4.852], [0.0, 5.881, -4.852], [1.96, 5.881, -3.465], [-1.96, 1.96, -3.465], [-1.96, 5.881, -3.465], [-1.96, 9.802, -3.465], [-5.881, 5.881, -3.465], [1.96, 7.841, -2.079], [-1.96, 3.921, -2.079], [-1.96, 7.841, -2.079], [-5.881, 3.921, -2.079], [1.96, 3.921, -2.079], [-3.921, 7.841, -0.693], [0.0, 0.0, -0.693], [0.0, 3.921, -0.693], [0.0, 7.841, -0.693], [-3.921, 3.921, -0.693], [-3.921, 9.802, 0.693], [0.0, 1.96, 0.693], [0.0, 5.881, 0.693], [-3.921, 1.96, 0.693], [-3.921, 5.881, 0.693], [-1.96, 5.881, 2.079], [-1.96, 9.802, 2.079], [-5.881, 5.881, 2.079], [1.96, 5.881, 2.079], [-1.96, 1.96, 2.079], [-1.96, 7.841, 3.465], [-5.881, 3.921, 3.465], [1.96, 3.921, 3.465], [1.96, 7.841, 3.465], [-1.96, 3.921, 3.465], [0.0, 3.921, 4.852], [0.0, 7.841, 4.852], [-3.921, 3.921, 4.852], [-3.921, 7.841, 4.852], [0.0, 0.0, 4.852], [-0.018, 5.89, 6.231], [-3.916, 1.97, 6.264], [-3.918, 5.873, 6.262], [-3.92, 9.793, 6.24], [0.009, 1.953, 6.222], [1.939, 5.87, 7.597], [-5.899, 5.814, 7.635], [-1.923, 2.005, 7.63], [-1.976, 9.793, 7.664], [-1.949, 5.901, 7.665], [2.027, 7.854, 8.928], [1.872, 3.876, 8.936], [-1.983, 7.85, 9.071], [-1.891, 3.956, 9.074], [-5.9, 3.88, 9.112], [-4.056, 7.824, 10.325], [0.107, 7.917, 10.428], [3.85, 7.84, 10.507], [-3.863, 3.793, 10.446], [0.052, 3.881, 10.554], [-4.459, 9.748, 11.743], [-4.362, 5.845, 11.657], [0.58, 5.985, 11.847], [-3.4, 1.918, 11.918], [-0.584, 1.778, 12.104], [-2.546, 7.211, 12.729], [-1.952, 4.336, 13.06], [-5.91, 3.54, 13.415], [1.847, 3.822, 13.489], [-3.329, 9.132, 13.889], [-0.432, 1.72, 14.612], [-0.22, 7.642, 14.668], [-3.397, 6.624, 14.851], [3.155, 7.101, 14.955], [-2.431, 2.504, 15.623], [1.458, 5.516, 15.91], [-0.383, 4.001, 15.765], [-2.613, 4.841, 16.092], [-5.981, 5.967, 16.663], [-3.664, 8.675, 16.986], [-3.083, 11.396, 16.89], [-4.498, 2.635, 17.776], [2.108, 8.141, 17.806], [-1.157, 2.924, 17.784], [-0.886, 7.79, 17.924], [-2.698, 5.588, 18.771], [0.598, 5.067, 18.575], [-4.905, 7.381, 19.477], [-3.34, 9.792, 20.308], [-6.827, 5.398, 19.946], [-4.566, 3.786, 20.49], [2.314, 7.591, 20.886], [-1.958, 2.753, 21.038], [-0.476, 7.902, 21.001], [-1.288, 5.284, 21.521]]}, "structure_relaxed_in_r2scan": {"lattice_angstrom": [[3.921, 7.841, 0.0], [-7.841, 3.921, 0.0], [0.04, 3.571, 37.82]], "species": ["La", "La", "Rh", "Si", "Si", "Rh", "Rh", "La", "Rh", "Si", "La", "Rh", "Si", "Si", "Ge", "La", "Ge", "Ge", "Ge", "La", "Ge", "Ge", "La", "Si", "Si", "Si", "Si", "Si", "Ge", "Ge", "Ge", "Ge", "Ge", "Si", "Si", "Si", "Si", "Si", "Ge", "Ge", "Ge", "Ge", "Ge", "Si", "Si", "Si", "Si", "Si", "Ge", "Ge", "Ge", "Ge", "Ge", "Si", "Si", "Si", "Si", "Si", "Ge", "Ge", "Ge", "Ge", "Ge", "Si", "Si", "Si", "Si", "Si", "Ge", "Ge", "Ge", "Ge", "Ge", "Si", "Si", "Si", "Si", "Si", "Ge", "Ge", "Ge", "Ge", "Ge", "Si", "Si", "Si", "Si", "Si", "Ge", "Ge", "Ge", "Ge", "Ge", "Si", "Ge", "Si", "Si", "Si", "Ge", "Ge", "Ge", "Si", "Ge", "Si", "La", "La", "La", "Rh", "Rh", "La", "Si", "Ge", "Si", "Rh", "Si", "Rh", "La", "La", "Rh", "La", "La", "Rh", "Rh", "La", "La", "Rh", "La", "La", "Rh", "Rh", "La", "La", "Rh"], "cartesian_positions_angstrom": [[-6.392, 5.411, -15.658], [-4.108, 2.526, -15.391], [-3.13, 8.212, -15.176], [-1.049, 7.028, -15.092], [-3.429, 10.5, -14.664], [-2.745, 5.355, -14.537], [-0.603, 3.191, -13.899], [2.126, 4.699, -13.562], [-0.137, 5.938, -13.155], [-4.614, 5.118, -13.069], [2.13, 8.434, -13.009], [-6.372, 3.499, -12.677], [-2.381, 3.985, -12.68], [0.923, 1.918, -12.673], [-4.287, 2.242, -12.427], [-2.321, 7.651, -12.343], [-5.086, 6.832, -11.145], [0.246, 6.677, -10.688], [-3.8, 10.099, -10.654], [-0.197, 3.794, -10.545], [0.054, 0.832, -10.481], [-0.061, 9.036, -10.197], [-3.935, 4.146, -10.108], [-1.853, 6.065, -9.221], [2.079, 5.966, -9.201], [-1.934, 1.853, -9.025], [-6.088, 5.864, -9.044], [-2.072, 9.701, -8.984], [-1.92, 3.987, -7.651], [1.901, 3.973, -7.71], [1.972, 7.782, -7.601], [-5.874, 3.881, -7.586], [-1.993, 7.786, -7.574], [-0.005, 7.837, -6.231], [-3.887, 3.938, -6.241], [-3.975, 7.822, -6.255], [-0.001, -0.005, -6.221], [0.004, 3.932, -6.239], [-3.921, 1.96, -4.852], [-3.921, 5.881, -4.852], [-3.921, 9.802, -4.852], [0.0, 1.96, -4.852], [0.0, 5.881, -4.852], [1.96, 5.881, -3.465], [-1.96, 1.96, -3.465], [-1.96, 5.881, -3.465], [-1.96, 9.802, -3.465], [-5.881, 5.881, -3.465], [1.96, 7.841, -2.079], [-1.96, 3.921, -2.079], [-1.96, 7.841, -2.079], [-5.881, 3.921, -2.079], [1.96, 3.921, -2.079], [-3.921, 7.841, -0.693], [0.0, 0.0, -0.693], [0.0, 3.921, -0.693], [0.0, 7.841, -0.693], [-3.921, 3.921, -0.693], [-3.921, 9.802, 0.693], [0.0, 1.96, 0.693], [0.0, 5.881, 0.693], [-3.921, 1.96, 0.693], [-3.921, 5.881, 0.693], [-1.96, 5.881, 2.079], [-1.96, 9.802, 2.079], [-5.881, 5.881, 2.079], [1.96, 5.881, 2.079], [-1.96, 1.96, 2.079], [-1.96, 7.841, 3.465], [-5.881, 3.921, 3.465], [1.96, 3.921, 3.465], [1.96, 7.841, 3.465], [-1.96, 3.921, 3.465], [0.0, 3.921, 4.852], [0.0, 7.841, 4.852], [-3.921, 3.921, 4.852], [-3.921, 7.841, 4.852], [0.0, 0.0, 4.852], [-0.022, 5.89, 6.211], [-3.927, 1.971, 6.256], [-3.92, 5.871, 6.255], [-3.918, 9.792, 6.238], [0.009, 1.945, 6.214], [1.928, 5.858, 7.568], [-5.901, 5.802, 7.624], [-1.928, 1.986, 7.602], [-1.973, 9.79, 7.662], [-1.945, 5.901, 7.638], [1.984, 7.836, 8.9], [1.853, 3.867, 8.901], [-1.984, 7.841, 9.062], [-1.878, 3.946, 9.018], [-5.9, 3.873, 9.117], [-4.074, 7.807, 10.261], [0.087, 7.892, 10.432], [3.807, 7.829, 10.452], [-3.821, 3.818, 10.401], [0.04, 3.868, 10.513], [-4.532, 9.712, 11.678], [-4.289, 5.85, 11.646], [0.606, 5.935, 11.828], [-3.32, 1.932, 11.862], [-0.628, 1.792, 12.041], [-2.457, 7.252, 12.681], [-1.956, 4.362, 13.134], [-5.995, 3.425, 13.266], [1.866, 3.718, 13.49], [-3.425, 9.102, 13.85], [-0.462, 1.741, 14.544], [-0.043, 7.724, 14.55], [-3.133, 6.787, 14.882], [3.209, 7.121, 15.024], [-2.438, 2.658, 15.678], [1.544, 5.386, 15.918], [-0.3, 3.837, 15.846], [-2.386, 5.052, 16.191], [-5.765, 5.904, 16.632], [-3.685, 8.704, 17.063], [-3.056, 11.458, 17.034], [-4.529, 2.626, 17.868], [2.114, 8.275, 17.796], [-1.257, 3.031, 17.943], [-1.055, 7.684, 17.837], [-2.725, 5.635, 18.963], [0.616, 5.203, 18.533], [-4.989, 7.394, 19.587], [-3.406, 9.818, 20.474], [-6.887, 5.51, 19.998], [-4.673, 3.732, 20.595], [2.34, 7.719, 21.003], [-1.974, 2.831, 21.174], [-0.423, 7.974, 21.022], [-1.313, 5.394, 21.61]]}}, {"contact_face": "(100)", "contact_strains_percent": [-2.5, -2.5], "area_angstrom2": 76.9, "formula": "Ge45La29Rh18Si46", "electron_barrier_eV": 0.28, "hole_barrier_eV": 0.75, "interface_energy_J_per_m2": -0.41, "k_mesh": [4, 4, 1], "largest_force_eV_per_angstrom": 0.072, "relaxation_settled": true, "thickest_mixed_layer_angstrom": 3.8, "contact_atoms": 47, "contact_atoms_over_3.6_angstrom_from_the_semiconductors": 25, "structure_from_the_learned_potential": {"lattice_angstrom": [[3.921, 7.841, 0.0], [-7.841, 3.921, 0.0], [-2.142, -3.037, 40.815]], "species": ["Rh", "Rh", "La", "Si", "La", "La", "Rh", "Si", "Si", "Rh", "Ge", "La", "Si", "Si", "La", "La", "La", "Ge", "Ge", "Si", "Ge", "Ge", "Si", "Si", "Si", "Si", "Si", "Ge", "Ge", "Ge", "Ge", "Ge", "Si", "Si", "Si", "Si", "Si", "Ge", "Ge", "Ge", "Ge", "Ge", "Si", "Si", "Si", "Si", "Si", "Ge", "Ge", "Ge", "Ge", "Ge", "Si", "Si", "Si", "Si", "Si", "Ge", "Ge", "Ge", "Ge", "Ge", "Si", "Si", "Si", "Si", "Si", "Ge", "Ge", "Ge", "Ge", "Ge", "Si", "Si", "Si", "Si", "Si", "Ge", "Ge", "Ge", "Ge", "Ge", "Si", "Si", "Si", "Si", "Si", "Ge", "Ge", "Ge", "Ge", "Ge", "Si", "Si", "Si", "Si", "Si", "Ge", "Ge", "Ge", "Ge", "Ge", "La", "La", "La", "La", "Rh", "Rh", "La", "La", "Rh", "La", "La", "Rh", "Rh", "La", "La", "Rh", "La", "La", "Rh", "Rh", "La", "La", "Rh", "La", "La", "Rh", "Rh", "La", "La", "Rh", "La", "La", "Rh", "Rh", "La", "La"], "cartesian_positions_angstrom": [[-3.955, 8.894, -16.511], [-6.198, 3.775, -15.949], [-4.545, 6.178, -15.643], [-4.284, 2.871, -14.989], [2.742, 8.123, -15.159], [-1.649, 4.496, -14.538], [0.571, 2.505, -14.728], [-2.781, 9.62, -14.606], [0.443, 6.624, -13.884], [-0.655, 8.688, -13.779], [-3.904, 5.893, -12.682], [1.844, 4.268, -12.676], [-3.173, 2.431, -12.783], [-0.677, 2.132, -12.731], [-6.182, 3.914, -12.495], [-1.908, 7.661, -11.567], [1.706, 7.879, -11.161], [-3.966, 9.792, -10.616], [-0.007, 2.671, -10.392], [-3.915, 5.293, -10.367], [0.005, 5.325, -10.331], [-3.877, 2.763, -10.358], [-2.034, 9.895, -9.16], [-5.853, 5.863, -9.126], [-1.982, 5.752, -9.007], [2.037, 5.748, -8.998], [-1.944, 2.148, -8.968], [-1.93, 7.865, -7.763], [1.945, 7.845, -7.708], [-5.967, 3.939, -7.654], [-5.798, 7.755, -7.597], [-1.974, 3.959, -7.443], [-0.008, 7.848, -6.293], [-4.004, 3.924, -6.218], [-3.842, 7.835, -6.257], [-0.049, 0.008, -6.254], [0.06, 3.918, -6.214], [-3.921, 1.96, -4.852], [-3.921, 5.881, -4.852], [-3.921, 9.802, -4.852], [0.0, 1.96, -4.852], [0.0, 5.881, -4.852], [1.96, 5.881, -3.465], [-1.96, 1.96, -3.465], [-1.96, 5.881, -3.465], [-1.96, 9.802, -3.465], [-5.881, 5.881, -3.465], [1.96, 7.841, -2.079], [-1.96, 3.921, -2.079], [-1.96, 7.841, -2.079], [-5.881, 3.921, -2.079], [1.96, 3.921, -2.079], [-3.921, 7.841, -0.693], [0.0, 0.0, -0.693], [0.0, 3.921, -0.693], [0.0, 7.841, -0.693], [-3.921, 3.921, -0.693], [-3.921, 9.802, 0.693], [0.0, 1.96, 0.693], [0.0, 5.881, 0.693], [-3.921, 1.96, 0.693], [-3.921, 5.881, 0.693], [-1.96, 5.881, 2.079], [-1.96, 9.802, 2.079], [-5.881, 5.881, 2.079], [1.96, 5.881, 2.079], [-1.96, 1.96, 2.079], [-1.96, 7.841, 3.465], [-5.881, 3.921, 3.465], [1.96, 3.921, 3.465], [1.96, 7.841, 3.465], [-1.96, 3.921, 3.465], [0.0, 3.921, 4.852], [0.0, 7.841, 4.852], [-3.921, 3.921, 4.852], [-3.921, 7.841, 4.852], [0.0, 0.0, 4.852], [0.013, 5.877, 6.226], [-3.934, 1.962, 6.225], [-3.938, 5.894, 6.252], [-3.922, 9.8, 6.264], [0.017, 1.945, 6.252], [-1.947, 5.951, 7.594], [-1.975, 1.882, 7.592], [-1.945, 9.858, 7.651], [1.942, 5.813, 7.653], [-5.882, 5.875, 7.696], [-1.96, 3.915, 8.821], [-1.875, 7.916, 9.019], [1.874, 7.757, 9.016], [-5.893, 7.81, 9.126], [-5.871, 3.936, 9.126], [-3.742, 3.941, 10.381], [-0.18, 3.884, 10.382], [-3.803, 7.888, 10.418], [3.798, 7.788, 10.415], [-0.0, 7.833, 10.574], [-3.336, 5.915, 11.782], [-0.592, 1.909, 11.786], [-0.654, 5.788, 11.895], [-3.274, 2.037, 11.903], [-3.937, 9.8, 11.916], [-5.777, 4.052, 12.666], [1.851, 3.764, 12.667], [-1.826, 8.239, 13.689], [1.797, 7.44, 13.709], [0.142, 5.44, 14.231], [-4.068, 2.332, 14.247], [-3.28, 5.188, 15.016], [-0.728, 2.696, 14.997], [-5.916, 5.83, 15.332], [-5.259, 8.422, 16.333], [-2.724, 11.106, 16.26], [2.454, 7.879, 16.533], [-2.562, 7.883, 16.485], [0.279, 9.628, 17.214], [-0.298, 6.284, 17.021], [-1.918, 4.003, 17.52], [-4.2, 5.513, 18.485], [0.17, 2.264, 18.521], [2.006, 4.283, 19.097], [-5.809, 3.301, 18.958], [2.596, 7.071, 19.399], [-2.756, 8.537, 19.433], [-0.016, 7.964, 19.902], [-3.071, 2.626, 20.823], [-0.773, 5.268, 20.336], [-3.458, 5.871, 21.136], [-0.366, 2.3, 21.342], [-5.628, 7.614, 22.048], [-6.226, 4.126, 21.631], [-3.952, 9.818, 22.307], [1.654, 7.219, 22.903], [-1.772, 8.008, 22.832], [-3.97, 2.232, 23.474], [-0.338, 4.945, 22.971], [-3.214, 4.98, 24.014], [-0.911, 2.183, 24.173]]}, "structure_relaxed_in_r2scan": {"lattice_angstrom": [[3.921, 7.841, 0.0], [-7.841, 3.921, 0.0], [-2.029, -3.012, 40.978]], "species": ["Rh", "Rh", "La", "Si", "La", "La", "Rh", "Si", "Si", "Rh", "Ge", "La", "Si", "Si", "La", "La", "La", "Ge", "Ge", "Si", "Ge", "Ge", "Si", "Si", "Si", "Si", "Si", "Ge", "Ge", "Ge", "Ge", "Ge", "Si", "Si", "Si", "Si", "Si", "Ge", "Ge", "Ge", "Ge", "Ge", "Si", "Si", "Si", "Si", "Si", "Ge", "Ge", "Ge", "Ge", "Ge", "Si", "Si", "Si", "Si", "Si", "Ge", "Ge", "Ge", "Ge", "Ge", "Si", "Si", "Si", "Si", "Si", "Ge", "Ge", "Ge", "Ge", "Ge", "Si", "Si", "Si", "Si", "Si", "Ge", "Ge", "Ge", "Ge", "Ge", "Si", "Si", "Si", "Si", "Si", "Ge", "Ge", "Ge", "Ge", "Ge", "Si", "Si", "Si", "Si", "Si", "Ge", "Ge", "Ge", "Ge", "Ge", "La", "La", "La", "La", "Rh", "Rh", "La", "La", "Rh", "La", "La", "Rh", "Rh", "La", "La", "Rh", "La", "La", "Rh", "Rh", "La", "La", "Rh", "La", "La", "Rh", "Rh", "La", "La", "Rh", "La", "La", "Rh", "Rh", "La", "La"], "cartesian_positions_angstrom": [[-4.033, 8.931, -16.486], [-6.215, 3.768, -16.061], [-4.589, 6.157, -15.637], [-4.366, 2.857, -14.962], [2.764, 8.023, -15.123], [-1.692, 4.452, -14.507], [0.547, 2.437, -14.748], [-2.797, 9.627, -14.612], [0.414, 6.594, -13.937], [-0.697, 8.659, -13.773], [-3.887, 5.919, -12.65], [1.839, 4.301, -12.746], [-3.173, 2.393, -12.798], [-0.676, 2.064, -12.704], [-6.171, 3.891, -12.516], [-1.87, 7.658, -11.59], [1.658, 7.841, -11.205], [-3.968, 9.798, -10.564], [-0.025, 2.648, -10.389], [-3.921, 5.331, -10.358], [0.011, 5.265, -10.331], [-3.881, 2.788, -10.378], [-2.03, 9.902, -9.142], [-5.86, 5.876, -9.099], [-1.973, 5.765, -8.997], [2.025, 5.763, -8.976], [-1.964, 2.128, -8.964], [-1.921, 7.865, -7.744], [1.943, 7.845, -7.678], [-5.947, 3.942, -7.648], [-5.806, 7.77, -7.588], [-1.969, 3.953, -7.456], [-0.007, 7.847, -6.276], [-3.992, 3.924, -6.212], [-3.846, 7.835, -6.25], [-0.033, 0.005, -6.248], [0.057, 3.916, -6.208], [-3.921, 1.96, -4.852], [-3.921, 5.881, -4.852], [-3.921, 9.802, -4.852], [0.0, 1.96, -4.852], [0.0, 5.881, -4.852], [1.96, 5.881, -3.465], [-1.96, 1.96, -3.465], [-1.96, 5.881, -3.465], [-1.96, 9.802, -3.465], [-5.881, 5.881, -3.465], [1.96, 7.841, -2.079], [-1.96, 3.921, -2.079], [-1.96, 7.841, -2.079], [-5.881, 3.921, -2.079], [1.96, 3.921, -2.079], [-3.921, 7.841, -0.693], [0.0, 0.0, -0.693], [0.0, 3.921, -0.693], [0.0, 7.841, -0.693], [-3.921, 3.921, -0.693], [-3.921, 9.802, 0.693], [0.0, 1.96, 0.693], [0.0, 5.881, 0.693], [-3.921, 1.96, 0.693], [-3.921, 5.881, 0.693], [-1.96, 5.881, 2.079], [-1.96, 9.802, 2.079], [-5.881, 5.881, 2.079], [1.96, 5.881, 2.079], [-1.96, 1.96, 2.079], [-1.96, 7.841, 3.465], [-5.881, 3.921, 3.465], [1.96, 3.921, 3.465], [1.96, 7.841, 3.465], [-1.96, 3.921, 3.465], [0.0, 3.921, 4.852], [0.0, 7.841, 4.852], [-3.921, 3.921, 4.852], [-3.921, 7.841, 4.852], [0.0, 0.0, 4.852], [0.008, 5.878, 6.217], [-3.937, 1.964, 6.216], [-3.939, 5.895, 6.242], [-3.924, 9.802, 6.252], [0.012, 1.947, 6.241], [-1.95, 5.954, 7.577], [-1.978, 1.892, 7.574], [-1.95, 9.853, 7.631], [1.942, 5.83, 7.629], [-5.885, 5.883, 7.671], [-1.966, 3.922, 8.802], [-1.889, 7.914, 8.999], [1.873, 7.772, 8.993], [-5.899, 7.825, 9.086], [-5.875, 3.941, 9.084], [-3.75, 3.951, 10.347], [-0.183, 3.891, 10.345], [-3.82, 7.892, 10.392], [3.802, 7.792, 10.384], [-0.005, 7.846, 10.534], [-3.317, 5.931, 11.769], [-0.619, 1.912, 11.76], [-0.687, 5.808, 11.836], [-3.25, 2.041, 11.857], [-3.934, 9.804, 11.874], [-5.753, 4.079, 12.645], [1.806, 3.759, 12.676], [-1.851, 8.232, 13.712], [1.8, 7.434, 13.72], [0.08, 5.369, 14.165], [-4.052, 2.425, 14.187], [-3.319, 5.159, 14.993], [-0.724, 2.687, 14.956], [-5.932, 5.867, 15.409], [-5.182, 8.422, 16.353], [-2.74, 11.163, 16.253], [2.402, 7.804, 16.472], [-2.478, 7.958, 16.502], [0.283, 9.609, 17.198], [-0.34, 6.166, 17.024], [-1.963, 3.944, 17.718], [-4.197, 5.461, 18.597], [0.195, 2.338, 18.538], [2.029, 4.355, 19.095], [-5.944, 3.38, 18.978], [2.575, 7.114, 19.413], [-2.685, 8.548, 19.429], [-0.0, 7.916, 20.001], [-3.064, 2.572, 20.905], [-0.758, 5.269, 20.517], [-3.441, 5.804, 21.296], [-0.389, 2.234, 21.354], [-5.566, 7.538, 22.093], [-6.253, 4.093, 21.729], [-3.936, 9.817, 22.323], [1.66, 7.138, 23.044], [-1.731, 8.076, 22.986], [-3.924, 2.231, 23.64], [-0.285, 4.923, 23.155], [-3.21, 4.955, 24.136], [-0.83, 2.18, 24.243]]}}], "notes_on_the_results": {"notes": ["in all of its cells the two crystals have mixed, so the interface isn't abrupt: the barrier there is that of the mixed layer found, and not of the contact's own crystal and face, and the interface energy includes the heat of that reaction, as far as this thin cell and short search let it go", "the search could add or remove atoms at the chemical potentials given, as if from a reservoir, and the interface energy includes what that gained; had the two crystals been their only source, with pure elements left over, the same cells would give −0.38 J/m², or less if those elements reacted in turn"]}, "run_times": ["structure search with the learned potential PET-MAD, 2 runs (133 to 138 atoms): 789 to 879 s each on 16 vCPUs (AMD EPYC).", "r²SCAN relaxation in our DFT code, 2 runs (133 to 138 atoms): 193 to 202 s each on 16 vCPUs (AMD EPYC).", "r²SCAN single point in our DFT code (133 atoms): 1,067 s on 16 vCPUs (AMD EPYC).", "r²SCAN single point in our DFT code (138 atoms): 337 s on 16 vCPUs (AMD EPYC)."]}